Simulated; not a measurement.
{"formula": "CdGeAs2", "space_group": "I-42d", "property": "an insulator's quasiparticle gap, as photoemission measures it", "method": {"name": "G₀W₀, starting from the crystal as relaxed in r²SCAN+rVV10", "program": "dft", "settings": {"start": "r²SCAN"}, "as_run": ["G₀W₀ from r²SCAN, by the DFT code, on the structure that r²SCAN+rVV10 relaxed in the DFT code, with the screening's full dependence on frequency and without spin–orbit coupling or phonons."], "by_quantity": ["band gap, least direct gap: G₀W₀ from r²SCAN"], "in_general": "One step of many-body perturbation theory corrects a starting functional's band edges for screened exchange and correlation. Excitons, phonons and spin–orbit coupling, which usually lower absorption edges, are left out. Started from r²SCAN it averaged 0.1 eV above 24 simple solids' measured gaps, and started from HSE06 0.3, scattering by 0.2. From r²SCAN, shallow filled d levels left gaps too narrow, by 1.4 eV in CuCl and 0.5 in ZnO, probably partly because our basis is incomplete. The DFT code calculates the quasiparticle levels. Our own scripts extrapolate them in plane waves and k-points, interpolate the corrections onto the crystal's denser bands, and for heavy atoms may estimate spin–orbit coupling from its effect in r²SCAN."}, "notes": ["G₀W₀ from r²SCAN, by the DFT code, on the structure that r²SCAN+rVV10 relaxed in the DFT code, with the screening's full dependence on frequency and without spin–orbit coupling or phonons."], "caution": "Some of these results are doubtful; see the notes after them.", "values": {"band_gap_by_G₀W₀_from_r²SCAN_in_eV": 0.42, "least_direct_gap_by_G₀W₀_from_r²SCAN_in_eV": 0.42, "excess_of_the_least_direct_gap_over_the_band_gap_by_G₀W₀_from_r²SCAN_in_eV": 0}, "structure": {"cell": {"a": 5.956, "c": 11.243}, "sites": [["Cd", "4a", 0, 0, 0], ["Ge", "4b", 0, 0, 0.5], ["As", "8d", 0.2784, 0.25, 0.125]], "relaxed_in": "r²SCAN+rVV10", "starting_structure": "a calculated one from the Materials Project"}, "notes_on_the_results": {"notes": ["Band gap by G₀W₀: 0.42 eV, direct, at Γ.", "In r²SCAN without rVV10, G₀W₀'s two edge states lie 0.18 eV apart. With bare exact exchange in place of r²SCAN's exchange and correlation they would lie 4.8 eV apart, so screening takes back 4.4 eV. The quasiparticles' weights Z are 0.73 at the top and 0.74 at the bottom.", "Convergence: 75 k-points, with the screening and the empty bands cut off at 100 eV, give an unconverged 0.50 eV. Extrapolating the mesh, from 32 and 75 points, changes that by +0.02 eV. Extrapolating the basis, by runs with harder PAW files and cutoffs of up to 260 eV on a coarser mesh, and by a remainder that is fitted to higher cutoffs in small cells, changes it by −0.10 eV. The numerical error is about ±0.06 eV, mostly from the basis.", "So narrow a gap in r²SCAN screens too strongly, and one step of GW from it is unreliable. Spin–orbit coupling narrows r²SCAN's gap by 0.05 eV."], "on_the_method": {"caveats": ["So narrow a gap in r²SCAN screens too strongly, and one step of GW from it is unreliable.", "The numerical error is about ±0.06 eV, mostly from the basis."], "uncertainty_of_the_calculation": {"band gap": "0.06 eV"}}}, "run_times": {"this_calculation": ["G₀W₀@r²SCAN quasiparticle energies with their ground state, 5 runs (8 atoms): from 34 s (4 k-points, 517 bands, 100 eV screening cutoff) to 13 min (4 k-points, 1,963 bands, 260 eV screening cutoff) on 4 vCPUs (AMD EPYC), summing to 22 min.", "G₀W₀@r²SCAN quasiparticle energies with their ground state (8 atoms, 75 k-points, 517 bands, 100 eV screening cutoff): 12 min on 16 vCPUs (Intel Xeon).", "r²SCAN+rVV10 single point with band energies (8 atoms, 147 k-points, bands at 11 k-points): 14 s on 4 vCPUs (AMD EPYC).", "r²SCAN single point, 2 runs (8 atoms): 9 s (75 k-points) and 12 s (200 k-points) on 4 vCPUs (AMD EPYC).", "r²SCAN single point with band energies, 5 runs (8 atoms): from 6 s (75 k-points, bands at 6 k-points) to 40 s (147 k-points, bands at 70 k-points) on 4 vCPUs, summing to 79 s.", "r²SCAN+SOC single point with band energies (8 atoms, 75 k-points, with a search for the band edges over many further k-points): 45 s on 16 vCPUs (AMD EPYC).", "r²SCAN+SOC single point with band energies (8 atoms, 75 k-points, bands at 6 k-points): 37 s on 4 vCPUs (AMD EPYC).", "Together these used 5.0 vCPU-hours."]}}